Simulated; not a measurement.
{"formula": "Sc2Cu3Zn", "space_group": "P6_3/mmc", "property": "optical response and colour of a metal", "method": {"name": "r²SCAN", "program": "dft", "known_error": "In our tests on 21 metals, its reflectance near 633 nm missed the measured one by 4 percentage points in the median, but by 19 to 28 in copper, TiN and AuAl₂, and in an earlier test by 38 in VN."}, "notes": ["The spectrum is that of independent particles, without local fields or spin–orbit coupling. The free electrons' damping isn't calculated, but taken as 0.1 eV. The transitions between bands are smeared by 0.1 eV, and their lifetimes, which would smooth peaks and dips, are left out.", "A reflectance is a flat surface's at normal incidence, and the colour is that of its mirror reflection in daylight. They and ε are means over polarisations. The film is free-standing and has that mean ε, and the sunlight is AM1.5G. The sphere is far smaller than the wavelength, and a value for a range is a mean over photon energy. The dip is the lowest clear local minimum from 390 to 750 nm, and its place is only rough.", "r²SCAN puts the filled d bands of Cu too high, so any transitions from them begin too low, in a true metal by some tenths of an eV.", "The lowest plasmon is taken as the first energy at which ε₁ rises through zero with an ε₂ under 2, or under 5 if that zero is sharp. The strongest peak of energy loss can lie far higher. Over 8 eV ε₁ often grazes zero, so the plasmon can be many eV wide, and another zero could have counted. Its energy hasn't been tested against measurement."], "values": {"unscreened_plasma_energy_of_free_electrons_eV": 4.15, "least_unscreened_plasma_energy_over_polarisations_eV": 4.08, "polarisation_of_plasmon_and_onset": "none, as they are those of the mean ε", "lowest_plasmon_eV": 12.79, "interband_onset_eV": null, "reflectance_percent": {"450 nm": 50, "550 nm": 59, "633 nm": 56, "650 nm": 57}, "permittivity_at_633_nm": {"ε1": -4.8, "ε2": 15}, "dip_in_reflectance": {"wavelength_nm": 400, "reflectance_percent": 39}, "interband_ε2": {"0.5 eV": 91, "0.75 eV": 64, "1 eV": 37, "1.25 eV": 30, "1.5 eV": 20, "2 eV": 16, "3 eV": 8.0, "5 eV": 6.1}, "plasmonic_quality_−ε1/ε2_at_633_nm": 0.31, "colour_CIELAB": {"L*": 81, "a*": -5, "b*": 8, "C*": 10}, "sunlight_absorbed_by_an_opaque_piece_percent": 36, "daylight_through_a_10_nm_film_percent": 30, "width_of_hyperbolic_range_eV": 0.0, "absorption_of_a_small_sphere_in_water_um2_per_um3": {"400 to 700 nm": 24, "700 to 1350 nm": 5.1}, "mean_interband_ε2_from_800_to_2500_nm": 45}, "structure": {"cell": {"a": 5.087, "c": 8.104}, "sites": [["Sc", "4f", "1/3", "2/3", 0.0563], ["Cu", "6h", 0.8306, 0.6612, 0.25], ["Zn", "2a", 0, 0, 0]], "relaxed_in": "r²SCAN", "starting_structure": "a calculated one from the Alexandria database"}, "ground_state": {"method": "r²SCAN", "program": "dft", "energy_above_hull_meV_per_atom": 5, "magnetic_order": "none"}, "notes_on_the_results": {"notes": ["The free electrons' plasma energy is 4.15 eV (4.2 across c and 4.1 along c). The mean ε₁ first rises through zero at 3.07 eV, but with an ε₂ of 8.3 that is too damped to count as a plasmon. The lowest zero that is sharp, or has little loss, is the plasmon at 12.79 eV. By axis, the lowest plasmons are: none under 8 eV (a zero at 3.11 eV is too damped) across c and 5.68 eV (a zero at 3.02 eV is too damped) along c.", "Up to 8 eV, the mean ε₂ of the transitions between bands has local peaks of 11 at 3.4 eV and 7.7 at 6.2 eV. It is already over 1 at 0.3 eV, the lowest energy that is looked at, so no onset is given. A clear window, in which it stays under 1 just above the plasmon, is looked for only where the plasmon lies under 5 eV.", "At 633 nm, depending on the polarisation, it reflects 58% across c and 52% along c, a contrast of 6 points.", "Between 0.5 and 5 eV, a small sphere of it in water absorbs with its most prominent peak at 2.87 eV, where its cross-section for each volume is 38 μm² per μm³ and ε is −2.1 + 7.6i for the polarisation that absorbs most. By 5 eV that cross-section has risen further, to 90. The sphere's plasmon needs ε₁ near −3.5 and a small ε₂.", "From 3.28 eV to 3.43 eV, ε₁ is negative for one polarisation and positive for another, and that is the widest of several such stretches. But to count as hyperbolic it has to be larger in size than ε₂ in both, and no such range is 0.05 eV wide. Within that stretch it comes nearest at 3.38 eV, where ε is −0.70 + 10i across c and 0.86 + 12i along c."]}, "run_times": {"this_property": ["r²SCAN single point with independent-particle optics (12 atoms, 486 k-points, 170 bands, k·p interpolation between the k-points): 2.0 min on 4 vCPUs (AMD EPYC)."]}}